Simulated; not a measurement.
{"step": "SiI3N(CH3)2* → SiI2N(CH3)2* + I*", "face": "Ti₅Si₃(0001)", "about": "Part of a network of reactions for the thermal atomic layer deposition of Ti5Si3 on itself. The slab was cut from the crystal at rev-vdW-DF2's lattice (a = 7.444, c = 5.105 Å), and is 7.7 Å thick, with its lowest 53% of atoms held and Si and Ti outermost. In rev-vdW-DF2 it had the lowest surface energy of 13 endings of 3 low-index faces that aren't polar, each in its smallest cell, at chemical potentials midway between those of the film's equilibria with its two neighbouring solids. It's a magnet in rev-vdW-DF2, with up to 0.3 μB on an atom, and the learned potentials that proposed its structures take no spin. In rev-vdW-DF2's tests of this slab with Cl, CO and an adatom, a finer k-mesh than the energies' moved an energy of adsorption by up to 0.005 eV (0.2%), and more held layers by 0.08 eV (3.8%), where the percentages are of those energies' mean size. The moments lie in the slab's held underside, and the calculated crystal has none. They vary by a few μB a cell with the method and the k-mesh, at little cost in energy. r²SCAN+rVV10 would make the clean slab a stronger magnet, and 10 meV an atom lower than without spin, but that state isn't used.", "method": "Plane-wave PAW DFT in our DFT code. rev-vdW-DF2 made the structures and vibrations, from starts that learned potentials proposed, and r²SCAN+rVV10, optB88-vdW and RPBE are single points on those structures. optB88-vdW is close kin to rev-vdW-DF2, so their agreement shows little, and RPBE has no dispersion, so it binds large fragments too weakly. A star marks what is adsorbed. Each fragment is alone in its cell on a clean face, where a film that grows is crowded and rough. Energies are electronic, with no zero-point energy unless they say so. The slab is Ti54Si36, with its lowest 48 atoms held, in a cell of 1.44 nm² by 27.5 Å, with a dipole correction. Its k-mesh is 2×2 shifted for structures and 3×3 shifted for energies, which are extrapolated from a Gaussian smearing of 0.2 eV. Each energy had a search for lower electronic states. rev-vdW-DF2's also tested for a magnet, and the other methods have spin only where it found one. Wavenumbers are with the slab held still, so by the reduced mass the stretch of a bond to one of its atoms is too low, by up to about half where that atom is much the lighter. Reactants and products are each at their lowest found, and apart, from runs that aren't among those timed here. For a metal complex that any cycle doses, a whole silane, H2, O2, O3 and N2O, that is only among the forms in which it lands from the gas. Free molecules and solids were relaxed in rev-vdW-DF2 too, in cells and meshes of their own, and each method has one cutoff for them and the slab. Atoms count as bonded within 1.22 times the sum of their covalent radii plus 0.1 Å, and hollows of different stacking aren't told apart.", "search": "The learned potential PET-MAD began 18 scans and 40 guesses with the bonds half made, and refined the lowest, which it also tried at 24 other places. Another learned potential climbed from 32 copies of the lowest tops. DFT tried 1 of the lowest paths, and a lower one may exist. Moves between sites and conformers are taken to be faster than the step. One calculator jumped between all these structures, which is the likely cause of any warning on its trajectory's energy.", "known_errors": ["Against 15 barriers of small molecules on Ru, Rh, Ir and NiAl, derived from measurements (three are those of functionals that match molecular beams, one of them RPBE), the mean absolute error was 0.41 eV (46% of the mean size) in rev-vdW-DF2, 0.50 (55%) in r²SCAN+rVV10, 0.35 (39%) in optB88-vdW and 0.16 (18%) in RPBE. On average rev-vdW-DF2 put the 7 from the gas 0.56 eV (77%) too low, the 5 splittings on the surface 0.29 eV (31%) too low and the 3 recombinations 0.28 eV (22%) too high. In rev-vdW-DF2, 29 differences between them of over 0.2 eV (0.87 on average) were 58% off, and 86% had the right sign. So rev-vdW-DF2 missed our pass mark (0.2 eV and 25%, with differences under 50% off and 85% right in sign). RPBE met it. Trends between faces are barely tested. No measured case had a halogen, a precursor or a large ligand, or was on Mo or a silicide.", "A random 162 steps were searched again on PET-MAD alone, about three times as hard and from another seed. In rev-vdW-DF2 its top was over 0.1 eV lower (about 14% of a typical barrier) in 24, and that much higher in 11. Only 10 of the lower ones were converged saddles that lead to the products, and those were at most 0.5 eV lower.", "As a test of the program alone, VASP made r²SCAN+rVV10 single points on the same structures for 1099 steps of smaller fragments without spin. Its barriers differed from our DFT code's by a mean 0.004 eV (0.6% of their mean size), and by at most 0.03."], "outcome": "The top is a saddle that was converged on DFT's forces, with a negative curvature along its mode. DFT relaxations from its two sides gave the structures before and after it. Those could stop at 0.05 eV/Å, so either may be a shelf and no true minimum. The saddle's mode hardly changes the reacting Si–I distance, so it's mainly another motion, such as a turn, a slide or an approach to the slab.", "top_above_the_reactants_eV": {"rev-vdW-DF2": 0.03, "r²SCAN+rVV10": 0.0, "optB88-vdW": 0.05, "RPBE": 0.07, "range": "0.07 eV, of values near zero (0.05 eV without RPBE)"}, "top_above_the_free_molecule_eV": {"rev-vdW-DF2": -1.97, "r²SCAN+rVV10": -2.03, "optB88-vdW": -1.99, "RPBE": -0.15, "range": "1.88 eV, 122% of their mean size (0.06 eV without RPBE)", "signs": "agree"}, "reaction_energy_eV": {"rev-vdW-DF2": -3.91, "r²SCAN+rVV10": -4.07, "optB88-vdW": -3.8, "RPBE": -3.52, "range": "0.55 eV, 14% of their mean size (0.27 eV without RPBE)", "signs": "agree"}, "rates": {"about": "By transition-state theory, at kT/h over the highest in free energy of the top and the two sides, with no tunnelling, diffusion or count of equivalent paths. Where two fragments meet, a constant is per site, and is to be multiplied by both coverages. The adsorbate's atoms vibrate harmonically on a rigid slab, with imaginary modes and those under 50 cm⁻¹ raised to that, which understates the entropy of what is loosely bound.", "°C": [200, 300, 400], "forward": {"rev-vdW-DF2_zero_point_change_to_the_top_eV": 0.0, "rev-vdW-DF2_prefactor_over_the_top_at_300_°C_per_s": "1.8e+12", "log10_rate_constant_per_s": {"rev-vdW-DF2": [12.0, 12.1, 12.1], "r²SCAN+rVV10": [12.3, 12.3, 12.3], "optB88-vdW": [11.8, 11.9, 11.9], "RPBE": [11.5, 11.7, 11.8], "range": [0.8, 0.6, 0.5], "range_without_RPBE": [0.5, 0.4, 0.4]}}, "backward": {"rev-vdW-DF2_zero_point_change_to_the_top_eV": -0.01, "rev-vdW-DF2_prefactor_over_the_top_at_300_°C_per_s": "3.2e+12", "log10_rate_constant_per_s": {"rev-vdW-DF2": [-29.4, -22.1, -16.9], "r²SCAN+rVV10": [-30.8, -23.2, -17.9], "optB88-vdW": [-28.4, -21.3, -16.2], "RPBE": [-25.7, -19.0, -14.3], "range": [5.1, 4.2, 3.6], "range_without_RPBE": [2.4, 1.9, 1.7]}}, "from_the_gas": {"about": "Of an ideal gas that is trapped at every collision, and then either leaves or takes this step, on 15 sites a nm².", "collisions_per_site_and_s_at_10_Pa": [3800.0, 3400.0, 3200.0], "log10_chance_per_collision": {"rev-vdW-DF2": [0.0, 0.0, 0.0], "r²SCAN+rVV10": [0.0, 0.0, 0.0], "optB88-vdW": [0.0, 0.0, 0.0], "RPBE": [-6.3, -6.4, -6.4], "range": [6.3, 6.4, 6.4], "range_without_RPBE": [0.0, 0.0, 0.0]}}}, "in_rev-vdW-DF2": {"apart": {"SiI3N(CH3)2*": "N to 1 Ti; I to 1 Ti (×2)", "SiI2N(CH3)2*": "N to 1 Ti; Si to 3 Ti; I to 1 Ti (×2)", "I*": "I to 3 Ti"}, "along_the_path": {"before": {"eV_against_the_top_on_the_structures_mesh": -0.03, "parting_Si10–I11_Å": 2.51, "bonded": "N to 1 Ti; I to 1 Ti (×2)"}, "top": {"eV_against_the_top_on_the_structures_mesh": 0.0, "parting_Si10–I11_Å": 2.49, "bonded": "N to 1 Ti; I to 1 Ti (×2)"}, "after": {"eV_against_the_top_on_the_structures_mesh": -1.06, "parting_Si10–I11_Å": 3.6, "bonded": "N to 1 Ti; Si to 3 Ti; I to 1 Si and 1 Ti; I to 1 Ti"}}, "at_the_top": {"bonds_to_the_slab_Å": {"N5–Ti(s)": [2.35], "I11–Ti(s)": [2.86], "I13–Ti(s)": [2.86]}, "own_bonds_Å": {"C1–N5": 1.5, "N5–C6": 1.5, "N5–Si10": 1.81, "Si10–I11": 2.49, "Si10–I12": 2.53, "Si10–I13": 2.49}, "bader_charge_e": -0.23, "bader_charges_e": {"C1": 0.25, "N5": -1.42, "C6": 0.25, "Si10": 1.76, "I11": -0.4, "I12": -0.42, "I13": -0.4}, "work_function_eV": {"clean": 4.54, "with_it": 4.13}, "d_band_centre_of_the_bonded_atoms_when_clean_eV": 0.95, "moment_of_the_cell_μB": {"clean": 2.07, "with_it": 1.3}, "largest_move_of_a_slab_atom_Å": 0.27, "wavenumbers_cm-1": "84i 27 33 37 52 68 82 92 96 109 165 207 217 236 251 270 279 378 410 445 608 845 971 1070 1076 1127 1193 1381 1405 1411 1424 1429 1441 2918 2921 2992 2992 3025 3026", "structure_Å": "C1 0.00 0.00 2.89; H2 -0.86 0.46 2.38; H3 0.02 -1.07 2.63; H4 -0.11 0.12 3.98; N5 1.25 0.68 2.41; C6 1.21 2.10 2.89; H7 0.38 2.61 2.38; H8 2.14 2.61 2.63; H9 1.05 2.14 3.98; Si10 2.70 -0.16 3.10; I11 4.88 0.95 2.67; I12 2.46 -0.02 5.62; I13 2.83 -2.60 2.67; Ti(s) 1.36 0.61 0.07; Ti(s) 4.52 0.60 -0.15; Ti(s) 2.95 -2.12 -0.15"}}, "notes": ["SiI3N(CH3)2* is taken as it lands from the gas, with no full bond from its Si to the slab. A form with one may be much lower, and may be the one in which it lands on another face."], "doubts": ["Some of these results are doubtful; see the notes after them."], "notes_on_the_results": {"doubts": ["SiI3N(CH3)2* has no spin in r²SCAN+rVV10, which would make the slab a stronger magnet. Its energy includes rev-vdW-DF2's change with spin less the clean slab's, of 0.00 eV.", "SiI3N(CH3)2* had the program's warning on its electronic state: unconfirmed state.", "SiI2N(CH3)2* has no spin in r²SCAN+rVV10, which would make the slab a stronger magnet. Its energy includes rev-vdW-DF2's change with spin less the clean slab's, of -0.01 eV.", "SiI2N(CH3)2* had the program's warning on its electronic state: unconfirmed state.", "I* has no spin in r²SCAN+rVV10, which would make the slab a stronger magnet. Its energy includes rev-vdW-DF2's change with spin less the clean slab's, of -0.03 eV.", "I* had the program's warning on its electronic state: unconfirmed state.", "The top has no spin in r²SCAN+rVV10, which would make the slab a stronger magnet. Its energy includes rev-vdW-DF2's change with spin less the clean slab's, of 0.00 eV.", "The top had the program's warning on its electronic state: unconfirmed state.", "On PET-MAD the molecule broke as it landed in 57 of 112 tries, so it probably also has a faster way to split than this one."]}, "run_times": ["a search for a fragment's poses with the learned potential PET-MAD (103 atoms): 1,525 s on 16 vCPUs (AMD EPYC).", "a search for a step's saddles with the learned potential PET-MAD (103 atoms): 1,484 s on 16 vCPUs (AMD EPYC).", "rev-vdW-DF2 search for a saddle and its ends in our DFT code, with the learned potential PET-MAD choosing the steps (103 atoms): 11,512 s on 16 vCPUs (AMD EPYC).", "rev-vdW-DF2 relaxation of a slab in our DFT code (90 atoms): 360 s on 16 vCPUs (AMD EPYC).", "rev-vdW-DF2 single point on a slab in our DFT code, with a search for lower electronic states, 4 runs (90 to 103 atoms): 59 to 3,225 s each on 16 vCPUs (AMD EPYC).", "r²SCAN+rVV10 single point on a slab in our DFT code, with a search for lower electronic states, 2 runs (90 to 103 atoms): 168 to 429 s each on 16 vCPUs (AMD EPYC, Intel Xeon).", "optB88-vdW single point on a slab in our DFT code, with a search for lower electronic states (90 atoms): 2,312 s on 16 vCPUs (Intel Xeon).", "RPBE single point on a slab in our DFT code, with a search for lower electronic states (90 atoms): 973 s on 16 vCPUs (AMD EPYC).", "searches for saddles and their ends with a learned potential, and not DFT (103 atoms): 26 s on one shared H100.", "rev-vdW-DF2 single point on a slab in our DFT code, with a search for lower electronic states (103 atoms): 2,289 s on 32 vCPUs (AMD EPYC).", "optB88-vdW single point on a slab in our DFT code, with a search for lower electronic states (103 atoms): 2,755 s on 32 vCPUs (Intel Xeon).", "RPBE single point on a slab in our DFT code, with a search for lower electronic states (103 atoms): 784 s on 32 vCPUs (AMD EPYC).", "rev-vdW-DF2 force constants of an adsorbate by finite differences in our DFT code, 3 runs (103 atoms): 1,104 to 2,608 s each on 16 vCPUs (AMD EPYC, Intel Xeon)."]}